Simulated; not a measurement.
{"formula": "CsTlNiBr6", "space_group": "P312", "property": "orbital make-up of the electronic states", "method": {"name": "r²SCAN+U+rVV10 (U = 2.4 eV on Ni), with Löwdin's projections of the states", "program": "our DFT code", "known_error": "In our tests on eleven compounds of Cr to Ni, VASP's U, which acts on other orbitals than our DFT code's, gave the d states 1 to 9 points more of the valence edge, in one made the lowest empty state another band's, and moved the d states' centre up by up to 0.4 eV and the anion's p down by up to 0.6 in the five where those were compared, while another choice of orbitals often changes a share by 10 to 60% of itself."}, "notes": ["Our DFT code projects the states on free atoms' orbitals, made orthogonal by Löwdin's method, and our own script averages over energy, so counts and shares are approximate.", "A shell's centre is the mean energy of the middle 80% of its filled states, over all its element's atoms, and its marks are the means around their 10% and 90% points. Its count includes its share of the bonds, so a formally empty shell has one too.", "Energies are from the valence-band top, and states are counted down to −12 eV, or −17 for Cs 5p, Tl 6s, Tl 6p and Br 4p. A shell may have gaps between its marks, so its centre is a mean and needn't be a level. Weight in a distant band can pull a mark far out, and the centre too.", "The U lowers the filled states of the shell that it acts on and raises the empty ones, so these figures depend on its size.", "The shares of the highest filled and the lowest empty state are means over any states that are degenerate with them. Those within 0.3 eV can differ, since a flatter band nearby can outweigh that state.", "The rest of the states lies in shells that aren't named, such as most elements' outer s, or in no orbital, as between the atoms. Most metals' empty p shells aren't projected on, so their neighbours' counts and shares take in part of that weight.", "The empty d shell of Cs isn't projected on, so the other atoms' shares take in part of that weight.", "These states are calculated without spin–orbit coupling, which would split Br 4p, Cs 5p and Tl 6p.", "The remaining notes are on the crystal's structure and ground state.", "In our tests on five chlorides and bromides, the gap in r²SCAN with a U was up to 1.5 eV too narrow.", "With spin–orbit coupling a gap in r²SCAN+U+rVV10 is usually too narrow, so it needn't be nearer the real one than the gap without.", "r²SCAN+U+rVV10 can choose the wrong magnetic order, or give one to a crystal that really has none."], "caution": "The crystal's structure or ground state is in some doubt; see the notes after the results.", "values": {"filled_shells": {"Cs 5p": {"electrons_per_atom": 6.0, "centre_eV": -6.79, "lower_mark_eV": -6.8, "upper_mark_eV": -6.7}, "Tl 6s": {"electrons_per_atom": 1.1, "centre_eV": -5.64, "lower_mark_eV": -10.7, "upper_mark_eV": -4.7}, "Tl 6p": {"electrons_per_atom": 1.4, "centre_eV": null, "lower_mark_eV": null, "upper_mark_eV": -1.5}, "Ni 3d": {"electrons_per_atom": 8.3, "centre_eV": -3.22, "lower_mark_eV": -4.9, "upper_mark_eV": -1.4}, "Br 4p": {"electrons_per_atom": 5.4, "centre_eV": -1.35, "lower_mark_eV": -3.5, "upper_mark_eV": -0.3}}, "shares_within_0.3_eV_of_the_valence_band_top_percent": {"Br 4p": 95, "Ni 3d": 4, "the rest": 1}, "shares_within_0.3_eV_of_the_conduction_band_bottom_percent": {"Br 4p": 55, "Tl 6s": 40, "Ni 3d": 1, "the rest": 5}, "shares_of_the_highest_filled_state_percent": {"Br 4p": 92, "Ni 3d": 6, "the rest": 1}, "shares_of_the_lowest_empty_state_percent": {"Br 4p": 49, "Tl 6s": 37, "the rest": 14}, "other_spins_edge_below_the_valence_band_top_eV": 0.14, "other_spins_edge_above_the_conduction_band_bottom_eV": 0.04, "top_and_bottom_have_opposite_spins": false}, "structure": {"cell": {"a": 6.819, "c": 8.172}, "sites": [["Cs", "1a", 0, 0, 0], ["Tl", "1d", "1/3", "2/3", 0.5], ["Ni", "1f", "2/3", "1/3", 0.5], ["Br", "6l", 0.3727, 0.0218, 0.6861]], "relaxed_in": "r²SCAN+U+rVV10 (U = 2.4 eV on Ni)", "starting_structure": "a calculated one from the Alexandria database"}, "ground_state": {"method": "r²SCAN+U+rVV10", "program": "our DFT code", "energy_above_hull_meV_per_atom": 59, "magnetic_order": "ferromagnetic", "kind_of_order_is_decided_in_this_method": false}, "notes_on_the_results": {"notes": ["Part of Tl 6p lies far down, among the s bands, which pull its lower mark down to −13.9 eV, and can pull its centre too, which comes out at −6.15 eV, so neither is given as a value.", "The highest energy at which Cs 5p holds most of the states is −6.73 eV, and the next band begins 1.10 eV above that.", "The remaining notes are on the crystal's structure and ground state.", "The magnetic order is undecided, since the lowest states are too close to rank with confidence.", "The gap depends on the order: in r²SCAN+U+rVV10 and on the same k-points, another state, with opposed spins and no net moment, has a gap that is 0.05 eV wider."]}, "run_times": {"this_property": ["Our DFT code, r²SCAN+U+rVV10 single point with density of states (9 atoms, 75 k-points, 700-point k-mesh for the density of states, spin-polarised): 43 s on 16 vCPUs (Intel Xeon)."]}}